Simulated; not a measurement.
{"formula": "BaNbSbO6", "space_group": "P-31c", "property": "point defect", "of": {"defect": "Nb on Sb's site"}, "method": {"name": "DD-RSH-CAM supercell at one k-point, with the atoms held where r²SCAN left them after a search in PBEsol, and corrected for its size", "program": "VASP 6.6.1, with our DFT code for the band gap and the permittivities, and pydefect 0.10.1 for the correction"}, "notes": ["Charges from +2 to −2 were calculated, in a supercell of 72 atoms whose images lie 10.7 Å apart. There, at one mean-value k-point, away from Γ, VASP relaxed 15 defect structures with PBEsol, and then, with r²SCAN, the best at each charge that the defect held. A relaxation stops, often at its first step in the second functional, once it is predicted to gain under 4 meV more in the first or 8 meV in the second, and that gain is counted. One that runs out of steps may have up to 50 meV left. The size correction (after Kumagai and Oba) uses a static permittivity of 12.2 to 15.5 by axis.", "Where Nb has a partly filled d or f shell, its levels are less sure, since its structures and spins come from semilocal functionals, and a hybrid too can misplace such a shell.", "An electron that might trap itself beside it wasn't sought. This Nb has no valence electron left to give once the defect's charge is 0, so at +2 the further holes are on the host's atoms. Only the nearest neighbours are listed, so longer bonds may be left out.", "The remaining notes are on the crystal's structure and ground state.", "In a wide-gap oxide of Ti, V, Nb, Ta, Mo or W, the gap in r²SCAN is typically 0 to 15% below the measured edge of absorption, by our tests."], "caution": "Some of these results are doubtful; see the notes after them.", "structure": {"cell": {"a": 5.368, "c": 11.401}, "sites": [["Ba", "2b", 0, 0, 0], ["Nb", "2c", "1/3", "2/3", 0.25], ["Sb", "2d", "2/3", "1/3", 0.25], ["O", "12i", 0.0012, 0.393, 0.6523]], "relaxed_in": "r²SCAN", "starting_structure": "a calculated one from the Alexandria database"}, "values": {"host_band_gap_eV": 5.94, "stable_charges": null, "transition_levels": [{"charges": "+2/+1", "above_valence_band_eV": null, "below_conduction_band_eV": null}, {"charges": "+1/0", "above_valence_band_eV": null, "below_conduction_band_eV": null}]}, "ground_state": {"method": "r²SCAN", "program": "our DFT code", "energy_above_hull_meV_per_atom": 47, "magnetic_order": "none"}, "notes_on_the_results": {"notes": ["VASP then ran DD-RSH-CAM on three of the defect's structures and on the perfect cell, with the atoms held. Those are the states that were stable in r²SCAN or might become so, with any other spin that lay lowest in PBEsol but that neither of the two could hold, and the hybrid hasn't tested any other charge. The valence-band top is the perfect cell's highest level, moved by r²SCAN's step from its k-point to the true top, and the gap of 5.9 eV is DD-RSH-CAM's by our DFT code. These values leave out spin–orbit coupling, which hardly changes the ground state's gap. DD-RSH-CAM's share of exact exchange falls from 100% at short range to 27% at long range, which is the inverse of the crystal's electronic permittivity, and is half way between at 0.4 Å. Where a band edge is made of d levels whose shell isn't full, DD-RSH-CAM's gap can be far too wide: by 1 to 3 eV in the monoxides from MnO to NiO (Liu et al., 2020, J. Phys.: Condens. Matter 32, 015502). In our tests it is 0.7 eV too wide in TiO₂, whose shell is empty, and in LiCoO₂, whose cobalt has no moment, it is 6.5 eV where HSE06 gives 4.2.", "The study in r²SCAN has these doubts. A hole traps itself beside it by 0.68 eV, and in the perfect crystal by 0.80 eV, so the defect hardly binds it, and the energy and levels at a charge of +1 aren't counted. The hybrid ran only on its structures, so a level beside a charge of +1 isn't settled here either.", "As the Fermi level rises through the gap, the defect's charge seems to go from +2 to +1, then 0. (+2/+1) isn't settled, and came out 1.45 eV above the valence-band top and 4.49 eV below the conduction-band bottom. (+1/0) isn't settled, and came out 1.67 eV above the valence-band top and 4.27 eV below the conduction-band bottom. No negative state was found to be stable in the gap.", "Counting from the valence-band top, the study from r²SCAN's energies, in HSE06's gap of 4.2 eV, has (+1/0) at 0.68 eV. That puts (+1/0) 3.53 eV below HSE06's conduction-band bottom. That study's energy at a charge of +1 isn't plain r²SCAN's, whose self-interaction tends to spread a carrier. The trapped hole's energy is taken from its orbital, as calculated in the same structure without that carrier. Not all of that study's levels are settled.", "At a charge of 0, it has 6 O at 2.01 Å, where Sb had 6 O at 1.99 Å. At a charge of +1, with one unpaired electron and 84% of the atoms' spin on two O, it has 6 O at 1.94 to 2.04 Å, where Sb had 6 O at 1.99 Å. At a charge of +2, it has 6 O at 1.89 to 2.08 Å, where Sb had 6 O at 1.99 Å, and lies 0.3 Å off the site, and two O have formed a bond of 1.56 Å.", "At a charge of +1, DD-RSH-CAM leaves a force of 0.9 eV/Å, net of any in the perfect cell, on an atom, so that state might gain up to some tenths of an eV by relaxing. With self-interaction taken out, the study in r²SCAN traps a hole 0.68 eV from the valence-band top, at a charge of +1. Methods can differ by half an eV or more on such a carrier, even on one structure."], "on_the_method": {"known_error": "This sort of defect wasn't checked systematically, but donors' levels deeper than 0.1 eV were 0.4 eV from measured ones on average, and anion vacancies' 0.2 eV."}}, "run_times": {"this_property": ["Our DFT code, r²SCAN DFPT permittivity and Born charges with their ground state (18 atoms, 48 k-points, further k-points of its own for the field's response): 18 s on 16 vCPUs (AMD EPYC).", "Our DFT code, RPA@r²SCAN dielectric matrix at one q-point with its ground state (18 atoms, 4 k-points, 1,187 empty bands, 150 eV screening cutoff): 24 s on 16 vCPUs (AMD EPYC).", "Our DFT code, DD-RSH-CAM single point (18 atoms, 32 k-points): 28 s on 16 vCPUs (AMD EPYC).", "Our DFT code, r²SCAN single point (18 atoms, 48 k-points): 11 s on 4 vCPUs (AMD EPYC).", "Our DFT code, HSE06 single point (18 atoms, 32 k-points): 29 s on 16 vCPUs (AMD EPYC).", "Our DFT code, r²SCAN single point with band energies (18 atoms, 75 k-points, bands at 4 k-points): 9 s on 4 vCPUs (AMD EPYC).", "Our DFT code, r²SCAN DFPT Γ-point phonons, permittivity and Born charges with their ground state (18 atoms, 48 k-points, further k-points of its own for the field's response): 33 s on 16 vCPUs (AMD EPYC).", "pydefect, finite-size charge corrections, 18 runs: 2 to 5 s each on 4 vCPUs, summing to 46 s.", "Its runs, timed or not, include those on the perfect crystal, and the semilocal search for the defect's structures."]}}